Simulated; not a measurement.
{"formula": "YScO2", "space_group": "R-3m", "property": "optical response and colour of a metal", "method": {"name": "r²SCAN", "program": "dft", "known_error": "In our tests on 21 metals, its reflectance near 633 nm missed the measured one by 4 percentage points in the median, but by 19 to 28 in copper, TiN and AuAl₂, and in an earlier test by 38 in VN."}, "notes": ["The spectrum is that of independent particles, without local fields or spin–orbit coupling. The free electrons' damping isn't calculated, but taken as 0.1 eV. The transitions between bands are smeared by 0.1 eV, and their lifetimes, which would smooth peaks and dips, are left out."], "caution": "Some of these results are doubtful; see the notes after them.", "values": {"unscreened_plasma_energy_of_free_electrons_eV": null, "polarisation_of_plasmon_and_onset": "none, as they are those of the mean ε", "lowest_plasmon_eV": null, "interband_onset_eV": null, "reflectance_percent": {"450 nm": 33, "550 nm": 52, "633 nm": 48, "650 nm": 46}, "permittivity_at_633_nm": {"ε1": -3.1, "ε2": 6.7}, "dip_in_reflectance": {"wavelength_nm": 420, "reflectance_percent": 10}, "interband_ε2": {"0.5 eV": 27, "0.75 eV": 15, "1 eV": 12, "1.25 eV": 11, "1.5 eV": 13, "2 eV": 6.0, "3 eV": 1.6, "5 eV": 1.8}, "plasmonic_quality_−ε1/ε2_at_633_nm": 0.46, "colour_CIELAB": {"L*": 76, "a*": -9, "b*": 21, "C*": 23}, "sunlight_absorbed_by_an_opaque_piece_percent": 59, "daylight_through_a_10_nm_film_percent": 59, "width_of_hyperbolic_range_eV": 0.64, "absorption_of_a_small_sphere_in_water_um2_per_um3": {"400 to 700 nm": 35, "700 to 1350 nm": 6.8}, "mean_interband_ε2_from_800_to_2500_nm": 14}, "structure": {"cell": {"a": 3.559, "c": 18.275}, "sites": [["Y", "3a", 0, 0, 0], ["Sc", "3b", 0, 0, 0.5], ["O", "6c", 0, 0, 0.3898]], "relaxed_in": "r²SCAN", "starting_structure": "a calculated one from the Materials Project"}, "ground_state": {"method": "r²SCAN", "program": "dft", "energy_above_hull_meV_per_atom": 68, "magnetic_order": "none"}, "notes_on_the_results": {"notes": ["A reflectance is a flat surface's at normal incidence, and the colour is that of its mirror reflection in daylight. They and ε are means over polarisations. The film is free-standing, and the sunlight is AM1.5G. The sphere is far smaller than the wavelength, and a value for a range is a mean over photon energy. The dip is the lowest clear local minimum from 390 to 750 nm, and its place is only rough.", "The crystal is so anisotropic that the film is calculated from the whole tensor of ε, and not from its mean. The film's value is the daylight that passes through flat grains which are much wider than the wavelength, averaged over all their orientations, for unpolarised light that falls face on. A single crystal 10 nm thick would pass 49 to 69%, depending on its orientation. A film whose grains are far smaller than its thickness would pass 59%, by Bruggeman's effective medium. We haven't tested either model of the grains against a measured film, and grains of a size between them can give a value outside both.", "In this method it is a semimetal, whose few free carriers depend on how the Fermi level is smeared. Their plasma energy comes out about 1.2 eV (1.5 across c and 0.6 along c), which is too rough to count as a value, and the plasmon gets none either.", "Up to 8 eV, the mean ε₂ of the transitions between bands has local peaks of 3.8 at 3.8 eV, 2.1 at 5.2 eV, 3.4 at 6.5 eV and 6.1 at 7.3 eV. It is already over 1 at 0.3 eV, the lowest energy that is looked at, so no onset is given.", "At 633 nm, by axis, ε is −7.5 + 9.3i across c and 5.8 + 1.6i along c. Depending on the polarisation, it reflects 63% across c and 18% along c, a contrast of 44 points by the unrounded values.", "Between 0.5 and 5 eV, a small sphere of it in water absorbs with its most prominent peak at 2.43 eV, where its cross-section for each volume is 84 μm² per μm³ and ε is −3.1 + 2.0i for the polarisation that absorbs most. The sphere's plasmon needs ε₁ near −3.5 and a small ε₂.", "From 2.02 eV to 2.66 eV the crystal is hyperbolic: ε₁ is negative for one polarisation and positive for another, and in both larger in size than ε₂. The loss matters least at 2.32 eV, where ε is −4.3 + 2.6i across c and 5.9 + 2.2i along c. Its lower end is set by the negative ε₁, and just beyond it ε is −7.7 + 7.9i across c. Its upper end is set by the negative ε₁, and just beyond it ε is −1.5 + 1.5i across c.", "The remaining notes are on the crystal's structure and ground state.", "The ground state's bands, in r²SCAN, touch or overlap only slightly, and that functional can close a real gap."]}, "run_times": {"this_property": ["r²SCAN single point with independent-particle optics (4 atoms, 864 k-points, 31 empty bands): 12 min on 4 vCPUs (AMD EPYC)."]}}